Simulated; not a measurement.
{"formula": "Ba9Nb2O(CN2)N8", "space_group": "P-1", "property": "refractive index and optical absorption", "method": {"name": "r²SCAN by independent particles, moved to HSE06's gap, without excitons, local fields, phonons or spin–orbit coupling", "program": "dft", "known_error": "In our tests on 54 crystals with direct gaps over 1.2 eV, it missed the refractive index measured below the gap by 3% on average, while Abbe numbers were about a quarter too high, and absorption near the edge was often only half the measured."}, "notes": ["The onsets share the error of HSE06's gap. In our tests on 25 oxides of early transition metals to which it gave 2 to 4 eV, HSE06 missed the measured gap, mostly an edge of absorption, by 0.4 eV on average, and was usually too wide.", "Coordinates of k are in the reciprocal axes of the conventional cell.", "The remaining notes are on the crystal's structure and ground state.", "The gap in r²SCAN is typically 20 to 30% too narrow, by our tests."], "structure": {"cell": {"a": 8.021, "b": 9.64, "c": 12.656, "alpha": 76.04, "beta": 85.77, "gamma": 87.89}, "sites": [["Ba", "2i", 0.0012, 0.1796, 0.0803], ["Ba", "2i", 0.03, 0.879, 0.3719], ["Ba", "2i", 0.0382, 0.5696, 0.2266], ["Ba", "2i", 0.2341, 0.791, 0.6582], ["Ba", "2i", 0.2449, 0.4859, 0.4982], ["Ba", "2i", 0.3257, 0.9183, 0.1187], ["Ba", "2i", 0.4673, 0.2593, 0.1179], ["Ba", "2i", 0.4858, 0.4313, 0.7763], ["Ba", "2i", 0.4908, 0.1167, 0.6079], ["Nb", "2i", 0.23, 0.1353, 0.8368], ["Nb", "2i", 0.2325, 0.2022, 0.3795], ["C", "2i", 0.2381, 0.558, 0.9657], ["O", "2i", 0.283, 0.6994, 0.3227], ["N", "2i", 0.0057, 0.8655, 0.1212], ["N", "2i", 0.0437, 0.3294, 0.4152], ["N", "2i", 0.1973, 0.5751, 0.8713], ["N", "2i", 0.2122, 0.1307, 0.2477], ["N", "2i", 0.2378, 0.032, 0.4986], ["N", "2i", 0.2592, 0.2947, 0.7062], ["N", "2i", 0.2858, 0.5517, 0.0573], ["N", "2i", 0.3012, 0.9537, 0.8006], ["N", "2i", 0.3568, 0.1726, 0.9533], ["N", "2i", 0.4402, 0.3068, 0.378]], "relaxed_in": "r²SCAN", "starting_structure": "a measured one from the Crystallography Open Database"}, "values": {"refractive_index_at_long_wavelengths": 2.32, "electronic_permittivity": 5.38, "refractive_index_at_589_nm": 2.46, "refractive_index_at_589_nm_by_polarisation": {"at 42° from a": 2.42, "at 52° from b": 2.43, "at 29° from c": 2.53}, "birefringence_at_long_wavelengths": 0.093, "birefringence_at_589_nm": 0.104, "abbe_number": 10, "onset_of_direct_absorption_at_1_per_μm_eV": 2.87, "onset_above_band_gap_eV": 0.12, "onset_of_direct_absorption_at_10_per_μm_eV": 3.16, "direct_absorption_at_589_nm_per_μm": 0, "efficiency_of_an_ideal_solar_cell_0.5_μm_thick_by_direct_absorption_percent": 6.2}, "ground_state": {"method": "r²SCAN", "program": "dft", "energy_above_hull_meV_per_atom": 0, "magnetic_order": "none"}, "notes_on_the_results": {"notes": ["Every transition is moved up by 0.63 eV, which makes the least direct gap 2.79 eV, as in HSE06. The band gap in HSE06 is 2.75 eV, and without phonons nothing is absorbed between the two.", "The transition across r²SCAN's least direct gap, at a point near k = (0, 0.17, 0.17), is weak: its Kane energy 2|p|²/m is 0.03 eV, as a mean over polarisations. The first transition at that point whose mean Kane energy is 1 eV or more lies 1.42 eV higher.", "Some polarisation reaches 1 per μm at 2.81 eV, and at 2.93 eV all of them do, a spread of 0.12 eV. The first polarisation lies at 32° from b and the last at 37° from c, 61° apart.", "Up to 10 eV, the mean ε₂, smoothed, has a peak of 6.3 at 6.1 eV.", "Sunlight (AM1.5G) offers 3.6 mA/cm² above the band gap of 2.75 eV, of which a film 500 nm thick on a mirror, with no reflection at its front, absorbs 2.8. With only the radiative loss of a perfect absorber with that gap, a film's efficiency would be 6.2%."]}, "run_times": {"this_property": ["HSE06 single point with band energies (46 atoms, 6 k-points, bands at 9 k-points): 92 s on 32 vCPUs (AMD EPYC).", "r²SCAN single point with independent-particle optics, 2 runs (46 atoms, 18 k-points): 60 s (1 k-point for the optics, 184 empty bands) and 29 min (290 empty bands) on 16 vCPUs (AMD EPYC).", "Together these used 8.8 vCPU-hours."]}}